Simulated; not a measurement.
{"formula": "NbS2Cl2", "space_group": "C2/m", "property": "relaxed structure and ground state", "method": {"name": "optB88-vdW", "program": "VASP 6.6.1", "in_general": "The crystal is relaxed with density functional theory in VASP, a plane-wave PAW code, using optB88-vdW, a nonlocal van der Waals functional, with spin. DFT starts from a learned potential's guess (PET-MAD or PET-OMat) where that lies near the starting structure, and from the starting structure too where the guess goes far. A few collinear magnetic orders are tried wherever a moment survives, and the relaxation keeps the starting symmetry unless such an order lowers it. All this is at 0 K, for perfectly ordered crystals, without zero-point energy, spin–orbit coupling or a Hubbard U. VASP gives the energies, forces and stresses, and our own optimiser moves the atoms and the cell, with the stress corrected for the finite cutoff."}, "values": {"volume_Å3_per_atom": 21.89, "density_g_per_cm3": 3.46, "formation_energy_eV_per_atom": -1.213, "band_gap_eV": 1.34, "least_direct_gap_eV": 1.34, "magnetic_order": "none"}, "structure": {"cell": {"a": 6.284, "b": 11.178, "c": 6.682, "beta": 111.12}, "sites": [["Nb", "4g", 0, 0.1295, 0], ["S", "4i", 0.1524, 0, 0.3285], ["S", "4i", 0.347, 0, 0.1419], ["Cl", "8j", 0.2221, 0.2075, 0.7679]], "relaxed_in": "optB88-vdW", "starting_structure": "a measured one from the Crystallography Open Database", "before_relaxation": {"space_group": "C2/m", "cell": {"a": 6.278, "b": 11.091, "c": 6.693, "beta": 111.06}, "sites": [["Nb", "4g", 0, 0.1295, 0], ["S", "4i", 0.1468, 0, 0.3242], ["S", "4i", 0.3441, 0, 0.1477], ["Cl", "8j", 0.2214, 0.2077, 0.7653]]}}, "measured": ["Measured at an unlisted temperature: a = 6.278 Å, b = 11.091 Å, c = 6.693 Å and β = 111.06° (Rijnsdorp et al., Journal of Solid State Chemistry 30, 365, 1979; COD 1522781). The relaxed volume is 0.7% larger. In the measured cell, the relaxed fractional coordinates put every atom within 0.05 Å of its measured place."], "notes_on_the_results": {"notes": ["Relaxed NbS₂Cl₂: space group C2/m, 10 atoms in the primitive cell, 21.89 Å³ per atom, 3.46 g/cm³", "Neighbours: Nb has 4 S (2 at 2.50 and 2 at 2.51 Å), 4 Cl (2 at 2.58 and 2 at 2.61 Å) and 1 Nb at 2.89 Å. S1 has 1 S at 2.04 Å and 2 Nb at 2.51 Å. S2 has 1 S at 2.04 Å and 2 Nb at 2.50 Å. Cl has 2 Nb at 2.58 and 2.61 Å (106° apart).", "The strongest bonds, judged by their lengths, form layers, and the shortest contact between those is S–S at 3.48 Å.", "Formation energy: −1.213 eV per atom, from bcc Nb (space group Im-3m), orthorhombic S₈ (space group Fddd) and Cl₂ molecules.", "Magnetism: no moments survive from a start with parallel spins.", "Band gap (optB88-vdW): 1.34 eV, direct, at the zone-boundary point k = (0, 1, 0.5). The conduction bands are as low at a point near k = (0.07, 1, 0.35), to within 0.01 eV. Here k is in the reciprocal axes of the conventional cell."]}, "run_times": {"this_calculation": ["VASP, optB88-vdW single point (10 atoms, 3×3×3 k-mesh, spin-polarised, light settings): 1.7 min on 16 vCPUs (AMD EPYC).", "The learned potential PET-OMat, finite-difference Hessian to precondition DFT's relaxation, 2 runs (10 atoms): 8 s each on 4 vCPUs (Intel Xeon).", "VASP, optB88-vdW relaxation, 2 runs (10 atoms): 3.5 min (3×3×3 k-mesh, 7 steps) and 4.4 min (100 k-points, 3 steps) on 16 vCPUs (Intel Xeon).", "VASP, optB88-vdW single point with band energies (10 atoms, 45 k-points, bands at 158 k-points): 2.8 min on 16 vCPUs (AMD EPYC).", "Together these used 3.3 vCPU-hours."]}}